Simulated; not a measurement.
{"formula": "C26H22CuN8O12", "space_group": "P-1", "property": "refractive index and optical absorption", "method": {"name": "r²SCAN+rVV10 by independent particles, moved to HSE06's gap, without excitons, local fields, phonons or spin–orbit coupling", "program": "dft", "known_error": "We have no test on magnets, and in our tests on 54 other crystals with direct gaps over 1.2 eV, it missed the refractive index measured below the gap by 3% on average."}, "notes": ["In a magnet one shift for all transitions is crude, and those within an ion's own shell, which colour many such crystals, are missing. Local fields, which are strong in a molecule or a molecular ion, would lower the index most along its bonds, and can halve the birefringence, though they hardly changed a carbonate's.", "The onsets share the error of HSE06's gap. In our tests on nine magnetic oxides of copper, HSE06's gap was always wider than the measured one, by 1.4 eV on average.", "Coordinates of k are in the reciprocal axes of the conventional cell.", "The remaining notes are on the crystal's structure and ground state.", "Without a U, the gap in r²SCAN+rVV10 of a compound with moments on an open d shell can be several times too narrow.", "r²SCAN+rVV10 can choose the wrong magnetic order, or give one to a crystal that really has none."], "caution": "Some of these results are doubtful; see the notes after them.", "structure": {"cell": {"a": 7.474, "b": 8.799, "c": 11.566, "alpha": 69.51, "beta": 70.78, "gamma": 74.42}, "sites": [["Cu", "1a", 0, 0, 0], ["C", "2i", 0.0372, 0.651, 0.8208], ["C", "2i", 0.0787, 0.6955, 0.9099], ["C", "2i", 0.0651, 0.2641, 0.6922], ["C", "2i", 0.0762, 0.7927, 0.3443], ["C", "2i", 0.0811, 0.0861, 0.1967], ["C", "2i", 0.1954, 0.9185, 0.2385], ["C", "2i", 0.3135, 0.862, 0.124], ["C", "2i", 0.3682, 0.4131, 0.3015], ["C", "2i", 0.3999, 0.2384, 0.3806], ["C", "2i", 0.4149, 0.8196, 0.9375], ["C", "2i", 0.4516, 0.73, 0.583], ["C", "2i", 0.4408, 0.2543, 0.0027], ["C", "2i", 0.4814, 0.5578, 0.6516], ["O", "2i", 0.113, 0.204, 0.7923], ["O", "2i", 0.1385, 0.3872, 0.5987], ["O", "2i", 0.2634, 0.492, 0.2316], ["O", "2i", 0.3179, 0.1196, 0.4041], ["O", "2i", 0.3331, 0.815, 0.5129], ["O", "2i", 0.416, 0.4356, 0.6633], ["N", "2i", -0.0048, 0.1403, 0.1026], ["N", "2i", 0.062, 0.2092, 0.2459], ["N", "2i", 0.2622, 0.8913, 0.0178], ["N", "2i", 0.4936, 0.7766, 0.1135], ["H", "2i", -0.0057, 0.8457, 0.4231], ["H", "2i", 0.0642, 0.5349, 0.8012], ["H", "2i", 0.1299, 0.1997, 0.3124], ["H", "2i", 0.1545, 0.623, 0.9817], ["H", "2i", 0.1723, 0.6841, 0.385], ["H", "2i", 0.2411, 0.4153, 0.6223], ["H", "2i", 0.2971, 0.933, 0.282], ["H", "2i", 0.301, 0.3252, 0.0317], ["H", "2i", 0.3452, 0.9358, 0.4763], ["H", "2i", 0.4099, 0.827, 0.8437], ["H", "2i", 0.4416, 0.2739, 0.8129]], "relaxed_in": "r²SCAN+rVV10", "starting_structure": "a measured one from the Crystallography Open Database"}, "values": {"refractive_index_at_long_wavelengths": 1.69, "electronic_permittivity": 2.86, "refractive_index_at_589_nm": 1.72, "refractive_index_at_589_nm_by_polarisation": {"at 54° from c": 1.58, "at 5° from b": 1.74, "at 42° from c": 1.82}, "birefringence_at_long_wavelengths": 0.224, "birefringence_at_589_nm": 0.24, "abbe_number": 37, "onset_of_direct_absorption_at_1_per_μm_eV": 4.13, "onset_above_band_gap_eV": 0.02, "onset_of_direct_absorption_at_10_per_μm_eV": 5.72, "direct_absorption_at_589_nm_per_μm": 0, "efficiency_of_an_ideal_solar_cell_0.5_μm_thick_by_direct_absorption_percent": 0.0}, "ground_state": {"method": "r²SCAN+rVV10", "program": "dft", "energy_above_hull_meV_per_atom": 236, "magnetic_order": "ferromagnetic", "kind_of_order_is_decided_in_this_method": false}, "notes_on_the_results": {"notes": ["Every transition is moved up by 1.95 eV, which makes the least direct gap 4.13 eV, as in HSE06. That is also its band gap, to within 0.02 eV.", "The transition across r²SCAN+rVV10's least direct gap, at the zone-boundary point k = (0.5, 0.5, 0.5), is weak: its Kane energy 2|p|²/m is 0.02 eV, as a mean over polarisations. The first transition at that point whose mean Kane energy is 1 eV or more lies 1.65 eV higher.", "Some polarisation reaches 1 per μm at 4.13 eV, but from 4.47 to 5.47 eV none does, and only at 5.67 eV do they all. The first polarisation lies at 35° from c and the last at 35° from c, 68° apart. In between, the strongest absorption falls back to 0.00 per μm, at 4.27 eV.", "Up to 11 eV, the mean ε₂, smoothed by 0.1 eV, has peaks of 4.6 at 6.1 eV, 2.3 at 8.0 eV, 3.5 at 9.1 eV and 1.2 at 10.6 eV.", "A weaker band lies below the main absorption, and the onset at 1 per μm may be either's.", "The remaining notes are on the crystal's structure and ground state.", "Its volume ends 6% smaller than in the measured structure from which it began. The calculation leaves out thermal and zero-point expansion.", "The magnetic order is undecided, since the lowest states are too close to rank with confidence. The spins lie 7.5 Å or more apart and hardly couple, so they would be paramagnetic at all but the lowest temperatures."]}, "run_times": {"this_property": ["HSE06 single point with band energies (69 atoms, 18 k-points, bands at 6 k-points, spin-polarised): 1.8 min on 32 vCPUs (Intel Xeon).", "r²SCAN+rVV10 single point with independent-particle optics (69 atoms, 72 k-points, 292 bands, k·p interpolation between the k-points, spin-polarised): 2.4 min on 16 vCPUs (AMD EPYC).", "r²SCAN+rVV10 single point with independent-particle optics (69 atoms, 72 k-points, 1 k-point for the optics, 89 empty bands, spin-polarised): 6.1 min on 16 vCPUs (Intel Xeon).", "Together these used 3.2 vCPU-hours."]}}